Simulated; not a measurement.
{"formula": "Cu2HgSiS4", "space_group": "Pmn2_1", "property": "point defect", "of": {"defect": "Si on Cu's site"}, "method": {"name": "HSE06 supercell at one k-point, with the atoms held where r²SCAN left them after a search in PBEsol, and corrected for its size", "program": "VASP 6.6.1, with our DFT code for the band gap and the permittivities, and pydefect 0.10.1 for the correction", "known_error": "This sort of defect wasn't checked systematically, but donors' levels deeper than 0.1 eV were 0.3 eV from measured ones on average, and anion vacancies' 0.5 eV."}, "notes": ["Charges from +3 to +1 were calculated, in a supercell of 64 atoms whose images lie 11.8 Å apart. There, at one mean-value k-point, away from Γ, VASP relaxed ten defect structures with PBEsol, and then, with r²SCAN, the best at each charge that the defect held. A relaxation stops, often at its first step in the second functional, once it is predicted to gain under 4 meV more in the first or 8 meV in the second, and that gain is counted. One that runs out of steps may have up to 50 meV left. The size correction (after Kumagai and Oba) uses a static permittivity of 10.2 to 15.0 by axis.", "VASP then ran HSE06 on three of the defect's structures and on the perfect cell, with the atoms held. Those are the states that were stable in r²SCAN or might become so, and the hybrid hasn't tested any other charge. The valence-band top is the perfect cell's highest level, moved by r²SCAN's step from its k-point to the true top, and the gap of 1.6 eV is HSE06's by our DFT code. These values leave out spin–orbit coupling, which hardly changes the ground state's gap.", "Only the nearest neighbours are listed, so longer bonds may be left out.", "The remaining notes are on the crystal's structure and ground state.", "r²SCAN puts Cu's and Ag's filled d levels too high, so such a compound's gap is typically 0.6 to 1.1 eV too narrow, and can close."], "caution": "Some of these results are doubtful; see the notes after them.", "structure": {"cell": {"a": 7.609, "b": 6.447, "c": 6.266}, "sites": [["Cu", "4b", 0.2489, 0.1734, 0], ["Hg", "2a", 0, 0.3478, 0.4948], ["Si", "2a", 0, 0.6813, 0.0055], ["S", "2a", 0, 0.3576, 0.0893], ["S", "2a", 0, 0.7116, 0.6647], ["S", "4b", 0.2228, 0.8407, 0.1362]], "relaxed_in": "r²SCAN", "starting_structure": "a calculated one from the Materials Project"}, "values": {"host_band_gap_eV": 1.64, "stable_charges": null, "transition_levels": [{"charges": "+3/+1", "above_valence_band_eV": 0.52, "below_conduction_band_eV": 1.12}, {"charges": "+1/0", "above_valence_band_eV": null, "below_conduction_band_eV": null}]}, "ground_state": {"method": "r²SCAN", "program": "our DFT code", "energy_above_hull_meV_per_atom": 0, "magnetic_order": "none"}, "notes_on_the_results": {"notes": ["The study in r²SCAN has these doubts. No charge more negative than +1 was calculated. The defect may rearrange again to take more carriers, so which of those are stable isn't known. The hybrid ran only on its structures, so a level beside a charge of 0 isn't settled here either.", "As the Fermi level rises through the gap, the defect's charge seems to go from +3 to +1, then 0. (+3/+1) lies 0.52 eV above the valence-band top and 1.12 eV below the conduction-band bottom. It takes more than one electron at once (negative U), and there the charge +2 lies 0.65 eV higher. (+1/0) is shallow: no supercell had that charge, and a hydrogen-like model with a calculated band mass of 0.22 free-electron masses binds it by roughly 0.02 eV. No negative state was found to be stable in the gap.", "Counting from the valence-band top, the study from r²SCAN's energies, in the same gap, has (+3/+1) at 0.56 eV; (+1/0) shallow, about 0.02 eV from the conduction-band bottom by a hydrogen-like model. Not all of that study's levels are settled.", "At a charge of +3, it has 4 S at 2.17 to 2.20 Å, where Cu had 4 S at 2.30 Å. At a charge of +1, it has 3 S at 2.18 to 2.25 Å and 1 Hg at 2.45 Å, where Cu had 4 S at 2.30 Å, and lies 1.2 Å off the site, and one S atom has moved 0.7 Å off its site.", "No run was made at a charge of 0, so a deeper state there isn't ruled out. No run was made at a negative charge, since the search stops where PBEsol shows no level of the defect's own for more electrons, so such a state isn't ruled out."]}, "run_times": {"this_property": ["Our DFT code, r²SCAN single point (16 atoms, 36 k-points): 13 s on 4 vCPUs (AMD EPYC).", "Our DFT code, HSE06 single point with band energies (16 atoms, 54 k-points, bands at 2 k-points): 2.4 min on 16 vCPUs (AMD EPYC).", "Our DFT code, r²SCAN single point with band energies (16 atoms, 64 k-points, bands at 4 k-points): 13 s on 4 vCPUs (AMD EPYC).", "Our DFT code, r²SCAN DFPT Γ-point phonons, permittivity and Born charges with their ground state (16 atoms, 120 k-points, 504-point k-mesh for the density and further k-points of its own for the field's response): 3.1 min on 16 vCPUs (AMD EPYC).", "pydefect, finite-size charge corrections, 16 runs: 2 to 3 s each on 4 vCPUs, summing to 33 s.", "Its runs, timed or not, include those on the perfect crystal, and the semilocal search for the defect's structures."]}}